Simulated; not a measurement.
{"formula": "TlHgGaF6", "space_group": "P312", "property": "spin–orbit splittings at the band edges", "method": {"name": "r²SCAN with spin–orbit coupling", "program": "dft", "known_error": "In our tests on 11 semiconductors with no atom heavier than tellurium, r²SCAN's split-off energies were typically 5% under the measured ones (in Carrier and Wei, arXiv:cond-mat/0403409), while its gaps are usually too narrow, and its spin splittings have had only one test against measurement (Sakano et al., arXiv:1205.3005)."}, "notes": ["The bands, and so the gap, were made self-consistent with spin–orbit coupling, with no atom moved.", "Coordinates of k are in the reciprocal axes of the conventional cell.", "The remaining notes are on the crystal's structure and ground state.", "Without spin–orbit coupling, the gap in r²SCAN of a halide of Tl or Pb is typically about 10% too narrow."], "structure": {"cell": {"a": 5.726, "c": 5.65}, "sites": [["Tl", "1a", 0, 0, 0], ["Hg", "1d", "1/3", "2/3", 0.5], ["Ga", "1f", "2/3", "1/3", 0.5], ["F", "6l", 0.4016, 0.0525, 0.6914]], "relaxed_in": "r²SCAN", "starting_structure": "a calculated one from the Alexandria database"}, "values": {"r²SCAN_gap_without_the_coupling_eV": 3.02, "r²SCAN_gap_with_the_coupling_eV": 2.99, "valence_top_at": "near k = (0.67, −0.33, 0.21)", "conduction_bottom_at": "A", "valence_spin_splitting_meV": 1, "conduction_spin_splitting_meV": 0, "conduction_spin_splitting_coefficient_α_eV_Å": "under 0.05"}, "ground_state": {"method": "r²SCAN", "program": "dft", "energy_above_hull_meV_per_atom": 36, "magnetic_order": "none"}, "notes_on_the_results": {"notes": ["Without the coupling, neither edge is a threefold level that lies clear of the other bands, so no split-off energy is given.", "Spins at the valence edge: the band's two branches lie within 1 meV of each other. The edge is a valley away from the k-points at which time reversal makes them meet, so it has no linear coefficient. Of such points the band comes nearest to the edge at M, 239 meV lower, near which its branches part by 2αk, with α of 0.06 eV Å roughly along [0 1 −1], under 0.05 roughly along [0 1 1], and next to nothing at right angles to both.", "Spins at the conduction edge: the band's two branches lie within 1 meV of each other. Near A they have no splitting that is linear in k, or one with a coefficient under 0.05 eV Å. The fit gives about 0.027, which is too small to be resolved here."]}, "run_times": {"this_property": ["r²SCAN+SOC single point with band energies (9 atoms, 4×4×4 k-mesh, with a search for the band edges over many further k-points): 13 s on 16 vCPUs (AMD EPYC)."]}}